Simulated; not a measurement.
{"series": "Capture at the (0/-1) level of Ti_Si in 4H-SiC, alone and with a neighbouring defect", "what_changes": "the neighbour", "about": "These values are gathered from the members' own records, and the series may have further members that aren't given here. A pair of members is compared in the methods that have both. The methods disagree on it if two put it in opposite orders, each by more than any stated margin, and it's otherwise too close to tell if one is within that margin. Signs are counted likewise. A percentage is null where the mean size is within the margin. Agreement between methods doesn't show that they're right.", "quantities": [{"quantity": "the level above the valence band, in eV", "methods_and_checks": ["DFT, in supercells of 120 to 224 sites, with the screened hybrid HSE06, r²SCAN with 1/ε∞ of exact exchange (DD-r²SCAN), the middle-range hybrid HISS and plain r²SCAN. Each has its own band edges and its own curves, along the line between the two charges' minima. A small v is a vacancy. HSE06's levels passed their lab check, missing 55 measured ones, mostly in Si, Ge and GaN, by 0.13 eV on average (10% of the gap), while HISS's and r²SCAN's failed it. HSE06's differences within a host missed by 0.14 eV, nearly their own mean size, its only three in oxides were about 0.4 eV too shallow, and no gate oxide or silicon nitride was checked."], "members": [{"member": "Ti_Si", "note": "It lies on the quasi-cubic site of Si. It's outside the gap in r²SCAN.", "HSE06": 3.0, "DD-r²SCAN": 3.15, "HISS": 3.06, "r²SCAN": 2.73}, {"member": "Ti_Si–v_C", "note": "It lies on the hexagonal site of C and the quasi-cubic site of Si. Its own record has further notes.", "HSE06": 1.91, "DD-r²SCAN": 2.01, "HISS": 2.15, "r²SCAN": 1.55}, {"member": "Ti_Si–v_Si", "note": "It lies on the hexagonal site of Si and the quasi-cubic site of Si. Its own record has further notes. The search for starts, in HSE06 or r²SCAN, met a state well under its own lowest Ti_Si–v_Si(0), at this charge or another, in which the host had rearranged further or another defect had formed. That state wasn't taken as a start. The search for starts, in HSE06 or r²SCAN, met a state well under its own lowest Ti_Si–v_Si(-1), at this charge or another, in which the host had rearranged further or another defect had formed. That state wasn't taken as a start.", "HSE06": 1.02, "DD-r²SCAN": 1.2, "HISS": 1.44, "r²SCAN": 0.63}, {"member": "Be_Si–Ti_Si", "note": "It lies on the hexagonal site of Si and the quasi-cubic site of Si. Its own record has further notes.", "HSE06": 0.42, "DD-r²SCAN": 0.55, "HISS": 0.58}, {"member": "C_Si–Ti_Si", "note": "It lies on the quasi-cubic site of Si and the quasi-cubic site of Si.", "HSE06": 2.82, "DD-r²SCAN": 2.97, "HISS": 2.92, "r²SCAN": 2.53}, {"member": "Ti_Si–C_i", "note": "It lies on the quasi-cubic site of Si.", "HSE06": 2.25, "DD-r²SCAN": 2.33, "HISS": 2.51, "r²SCAN": 1.83}, {"member": "O_C–Ti_Si", "note": "It lies on the hexagonal site of C and the quasi-cubic site of Si. Its own record has further notes.", "HSE06": 2.61, "DD-r²SCAN": 2.74, "HISS": 2.71, "r²SCAN": 2.33}, {"member": "F_C–Ti_Si", "note": "It lies on the hexagonal site of Si and the quasi-cubic site of C. Its own record has further notes.", "HSE06": 2.53, "DD-r²SCAN": 2.71, "HISS": 2.92, "r²SCAN": 2.2}, {"member": "Mg_Si–Ti_Si", "note": "It lies on the quasi-cubic site of Si and the quasi-cubic site of Si. Its own record has further notes.", "HSE06": 0.63, "DD-r²SCAN": 0.77, "HISS": 0.86, "r²SCAN": 0.38}, {"member": "Si_C–Ti_Si", "note": "It lies on the quasi-cubic site of C and the quasi-cubic site of Si.", "HSE06": 2.9, "DD-r²SCAN": 3.05, "HISS": 3.11, "r²SCAN": 2.56}, {"member": "Cl_C–Ti_Si", "note": "It lies on the quasi-cubic site of C and the quasi-cubic site of Si. Its own record has further notes.", "HSE06": 2.97, "DD-r²SCAN": 3.09, "HISS": 3.29, "r²SCAN": 2.53}, {"member": "Sc_Si–Ti_Si", "note": "It lies on the quasi-cubic site of Si and the quasi-cubic site of Si. Its own record has further notes.", "HSE06": 0.43, "DD-r²SCAN": 0.6, "HISS": 0.67, "r²SCAN": 0.18}, {"member": "Ga_Si–Ti_Si", "note": "It lies on the hexagonal site of Si and the quasi-cubic site of Si.", "HSE06": 0.16, "DD-r²SCAN": 0.3, "HISS": 0.32}, {"member": "Ge_Si–Ti_Si", "note": "It lies on the hexagonal site of Si and the quasi-cubic site of Si. Its own record has further notes. It's outside the gap in r²SCAN.", "HSE06": 3.0, "DD-r²SCAN": 3.15, "HISS": 3.07, "r²SCAN": 2.74}]}, {"quantity": "the mean of the two charges' relaxation energies, in eV", "methods_and_checks": ["DFT, in supercells of 120 to 224 sites, with the screened hybrid HSE06, r²SCAN with 1/ε∞ of exact exchange (DD-r²SCAN), the middle-range hybrid HISS and plain r²SCAN. Each has its own band edges and its own curves, along the line between the two charges' minima. A small v is a vacancy. These missed their lab check: 20 in HSE06, mostly in GaN, were too large by 0.17 eV on average (53% of their mean), as an offset and not a factor, though changes within a host were good to 28%."], "members": [{"member": "Ti_Si", "note": "It lies on the quasi-cubic site of Si. r²SCAN's rests on an extended curve.", "HSE06": 0.39, "DD-r²SCAN": 0.4, "HISS": 0.45, "r²SCAN": 0.3}, {"member": "Ti_Si–v_C", "note": "It lies on the hexagonal site of C and the quasi-cubic site of Si. Its own record has further notes.", "HSE06": 0.47, "DD-r²SCAN": 0.48, "HISS": 0.52, "r²SCAN": 0.43}, {"member": "Ti_Si–v_Si", "note": "It lies on the hexagonal site of Si and the quasi-cubic site of Si. Its own record has further notes.", "HSE06": 0.25, "DD-r²SCAN": 0.26, "HISS": 0.31, "r²SCAN": 0.22}, {"member": "Be_Si–Ti_Si", "note": "It lies on the hexagonal site of Si and the quasi-cubic site of Si. Its own record has further notes. r²SCAN's rests on an extended curve.", "HSE06": 0.42, "DD-r²SCAN": 0.45, "HISS": 0.6}, {"member": "C_Si–Ti_Si", "note": "It lies on the quasi-cubic site of Si and the quasi-cubic site of Si.", "HSE06": 0.35, "DD-r²SCAN": 0.35, "HISS": 0.42, "r²SCAN": 0.27}, {"member": "Ti_Si–C_i", "note": "It lies on the quasi-cubic site of Si.", "HSE06": 0.43, "DD-r²SCAN": 0.44, "HISS": 0.49, "r²SCAN": 0.4}, {"member": "O_C–Ti_Si", "note": "It lies on the hexagonal site of C and the quasi-cubic site of Si. Its own record has further notes.", "HSE06": 0.37, "DD-r²SCAN": 0.38, "HISS": 0.42}, {"member": "F_C–Ti_Si", "note": "It lies on the hexagonal site of Si and the quasi-cubic site of C. Its own record has further notes.", "HSE06": 0.51, "DD-r²SCAN": 0.51, "HISS": 0.81, "r²SCAN": 0.43}, {"member": "Mg_Si–Ti_Si", "note": "It lies on the quasi-cubic site of Si and the quasi-cubic site of Si. Its own record has further notes.", "HSE06": 0.3, "HISS": 0.43}, {"member": "Si_C–Ti_Si", "note": "It lies on the quasi-cubic site of C and the quasi-cubic site of Si.", "HSE06": 0.32, "HISS": 0.38, "r²SCAN": 0.27}, {"member": "Cl_C–Ti_Si", "note": "It lies on the quasi-cubic site of C and the quasi-cubic site of Si. Its own record has further notes.", "DD-r²SCAN": 0.34, "HISS": 0.39, "r²SCAN": 0.27}, {"member": "Sc_Si–Ti_Si", "note": "It lies on the quasi-cubic site of Si and the quasi-cubic site of Si. Its own record has further notes.", "HSE06": 0.39, "DD-r²SCAN": 0.42, "HISS": 0.51}, {"member": "Ga_Si–Ti_Si", "note": "It lies on the hexagonal site of Si and the quasi-cubic site of Si. HSE06's, DD-r²SCAN's and HISS's rest on an extended curve.", "DD-r²SCAN": 0.26, "HISS": 0.46}, {"member": "Ge_Si–Ti_Si", "note": "It lies on the hexagonal site of Si and the quasi-cubic site of Si. Its own record has further notes.", "HSE06": 0.39, "DD-r²SCAN": 0.39, "HISS": 0.45, "r²SCAN": 0.3}]}, {"quantity": "the classical barrier to capturing an electron, in eV, where the level is in the gap and the curves give one under 2.5", "methods_and_checks": ["DFT, in supercells of 120 to 224 sites, with the screened hybrid HSE06, r²SCAN with 1/ε∞ of exact exchange (DD-r²SCAN), the middle-range hybrid HISS and plain r²SCAN. Each has its own band edges and its own curves, along the line between the two charges' minima. A small v is a vacancy. These missed their lab check: half of 16 in HSE06 were 0.12 to 2.3 eV where the measured activation energy is under 0.09, so a high one doesn't show that the real capture is slow."], "members": [{"member": "Ti_Si", "note": "It lies on the quasi-cubic site of Si.", "HSE06": 0.04, "DD-r²SCAN": 0.0, "HISS": 0.02}, {"member": "Ti_Si–v_C", "note": "It lies on the hexagonal site of C and the quasi-cubic site of Si. Its own record has further notes. HSE06's, DD-r²SCAN's, HISS's and r²SCAN's rest on an extended curve."}, {"member": "Ti_Si–v_Si", "note": "It lies on the hexagonal site of Si and the quasi-cubic site of Si. Its own record has further notes. HSE06's is over 2.5."}, {"member": "Be_Si–Ti_Si", "note": "It lies on the hexagonal site of Si and the quasi-cubic site of Si. Its own record has further notes. HSE06's, DD-r²SCAN's and HISS's rest on an extended curve."}, {"member": "C_Si–Ti_Si", "note": "It lies on the quasi-cubic site of Si and the quasi-cubic site of Si.", "HSE06": 0.0, "DD-r²SCAN": 0.03, "HISS": 0.08, "r²SCAN": 0.03}, {"member": "Ti_Si–C_i", "note": "It lies on the quasi-cubic site of Si."}, {"member": "O_C–Ti_Si", "note": "It lies on the hexagonal site of C and the quasi-cubic site of Si. Its own record has further notes.", "HSE06": 0.02, "HISS": 0.19, "r²SCAN": 0.0}, {"member": "F_C–Ti_Si", "note": "It lies on the hexagonal site of Si and the quasi-cubic site of C. Its own record has further notes.", "HSE06": 0.0, "DD-r²SCAN": 0.03, "HISS": 0.01, "r²SCAN": 0.0}, {"member": "Mg_Si–Ti_Si", "note": "It lies on the quasi-cubic site of Si and the quasi-cubic site of Si. Its own record has further notes. HSE06's is over 2.5."}, {"member": "Si_C–Ti_Si", "note": "It lies on the quasi-cubic site of C and the quasi-cubic site of Si. DD-r²SCAN's and HISS's rest on an extended curve.", "HSE06": 0.01, "DD-r²SCAN": 0.01, "HISS": 0.02, "r²SCAN": 0.04}, {"member": "Cl_C–Ti_Si", "note": "It lies on the quasi-cubic site of C and the quasi-cubic site of Si. Its own record has further notes. DD-r²SCAN's rests on an extended curve.", "HSE06": 0.02, "DD-r²SCAN": 0.01, "HISS": 0.0, "r²SCAN": 0.03}, {"member": "Sc_Si–Ti_Si", "note": "It lies on the quasi-cubic site of Si and the quasi-cubic site of Si. Its own record has further notes. HSE06's is over 2.5."}, {"member": "Ga_Si–Ti_Si", "note": "It lies on the hexagonal site of Si and the quasi-cubic site of Si. HSE06's is over 2.5."}, {"member": "Ge_Si–Ti_Si", "note": "It lies on the hexagonal site of Si and the quasi-cubic site of Si. Its own record has further notes.", "HSE06": 0.04, "DD-r²SCAN": 0.0, "HISS": 0.02}]}, {"quantity": "the classical barrier to capturing a hole, in eV, where the level is in the gap and the curves give one under 2.5", "methods_and_checks": ["DFT, in supercells of 120 to 224 sites, with the screened hybrid HSE06, r²SCAN with 1/ε∞ of exact exchange (DD-r²SCAN), the middle-range hybrid HISS and plain r²SCAN. Each has its own band edges and its own curves, along the line between the two charges' minima. A small v is a vacancy. These missed their lab check: half of 16 in HSE06 were 0.12 to 2.3 eV where the measured activation energy is under 0.09, so a high one doesn't show that the real capture is slow."], "members": [{"member": "Ti_Si", "note": "It lies on the quasi-cubic site of Si. HSE06's is over 2.5."}, {"member": "Ti_Si–v_C", "note": "It lies on the hexagonal site of C and the quasi-cubic site of Si. Its own record has further notes. HSE06's is not found, as too few points count."}, {"member": "Ti_Si–v_Si", "note": "It lies on the hexagonal site of Si and the quasi-cubic site of Si. Its own record has further notes."}, {"member": "Be_Si–Ti_Si", "note": "It lies on the hexagonal site of Si and the quasi-cubic site of Si. Its own record has further notes. HSE06's, DD-r²SCAN's, HISS's and r²SCAN's rest on an extended curve.", "HSE06": 0.01, "DD-r²SCAN": 0.05, "HISS": 0.02, "r²SCAN": 0.0}, {"member": "C_Si–Ti_Si", "note": "It lies on the quasi-cubic site of Si and the quasi-cubic site of Si. HSE06's is over 2.5."}, {"member": "Ti_Si–C_i", "note": "It lies on the quasi-cubic site of Si."}, {"member": "O_C–Ti_Si", "note": "It lies on the hexagonal site of C and the quasi-cubic site of Si. Its own record has further notes. HSE06's is over 2.5."}, {"member": "F_C–Ti_Si", "note": "It lies on the hexagonal site of Si and the quasi-cubic site of C. Its own record has further notes. HSE06's is over 2.5."}, {"member": "Mg_Si–Ti_Si", "note": "It lies on the quasi-cubic site of Si and the quasi-cubic site of Si. Its own record has further notes. HSE06's, DD-r²SCAN's, HISS's and r²SCAN's rest on an extended curve.", "r²SCAN": 0.04}, {"member": "Si_C–Ti_Si", "note": "It lies on the quasi-cubic site of C and the quasi-cubic site of Si. HSE06's is over 2.5."}, {"member": "Cl_C–Ti_Si", "note": "It lies on the quasi-cubic site of C and the quasi-cubic site of Si. Its own record has further notes. HSE06's is over 2.5."}, {"member": "Sc_Si–Ti_Si", "note": "It lies on the quasi-cubic site of Si and the quasi-cubic site of Si. Its own record has further notes. HSE06's, DD-r²SCAN's and HISS's rest on an extended curve.", "HSE06": 0.0, "DD-r²SCAN": 0.03, "HISS": 0.02, "r²SCAN": 0.0}, {"member": "Ga_Si–Ti_Si", "note": "It lies on the hexagonal site of Si and the quasi-cubic site of Si. HSE06's, DD-r²SCAN's and HISS's rest on an extended curve.", "HSE06": 0.0, "DD-r²SCAN": 0.02, "HISS": 0.0}, {"member": "Ge_Si–Ti_Si", "note": "It lies on the hexagonal site of Si and the quasi-cubic site of Si. Its own record has further notes. HSE06's is over 2.5."}]}]}